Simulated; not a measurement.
{"formula": "MgMn5I12", "space_group": "C2/m", "property": "Bader charges", "method": {"name": "r²SCAN+U+rVV10 (U = 1.7 eV on Mn), with Bader's analysis of the density", "program": "our DFT code", "known_error": "In our tests on over 100 crystals, our DFT code's and VASP's mean charges of an element differed by 0.01 e in the median, and by about 0.3 e at most, in perchlorates, where our DFT code's match a calculation with all the electrons."}, "notes": ["Sites are numbered by element in the order of the structure's list, and are given only where an element's atoms differ by 0.05 e or more.", "A Bader charge is not an oxidation state: in a salt it's usually smaller, and in an alloy it also counts how the atoms share the space.", "Our own script averages the atoms' charges, and gives any maximum of the density on a bond between two like atoms of a non-metal or metalloid to those atoms.", "The values leave out spin–orbit coupling.", "The remaining notes are on the crystal's structure and ground state.", "In our tests on five chlorides and bromides, the gap in r²SCAN with a U was up to 1.5 eV too narrow.", "With spin–orbit coupling a gap in r²SCAN+U+rVV10 is usually too narrow, so it needn't be nearer the real one than the gap without.", "r²SCAN+U+rVV10 can choose the wrong magnetic order, or give one to a crystal that really has none."], "caution": "The crystal's structure or ground state is in some doubt; see the notes after the results.", "structure": {"cell": {"a": 7.18, "b": 12.439, "c": 13.928, "beta": 99.89}, "sites": [["Mg", "2a", 0, 0, 0], ["Mn", "2d", 0, 0.5, 0.5], ["Mn", "4g", 0, 0.3333, 0], ["Mn", "4h", 0, 0.1667, 0.5], ["I", "4i", 0.1262, 0, 0.3785], ["I", "4i", 0.293, 0, 0.8784], ["I", "8j", 0.1262, 0.3333, 0.3785], ["I", "8j", 0.2073, 0.1668, 0.1216]], "relaxed_in": "r²SCAN+U+rVV10 (U = 1.7 eV on Mn)", "starting_structure": "a guess, made by putting other elements into another crystal's structure, and relaxing or resizing it with learned potentials"}, "values": {"mean_charges_e": {"Mg": 1.68, "Mn": 1.22, "I": -0.65}, "charges_of_unlike_sites_e": {"I1": -0.61, "I2": -0.68, "I3": -0.61, "I4": -0.68}, "mean_basin_volumes_Å3": {"Mg": 6.5, "Mn": 13.6, "I": 44.8}}, "ground_state": {"method": "r²SCAN+U+rVV10", "program": "our DFT code", "energy_above_hull_meV_per_atom": 0, "magnetic_order": "ferrimagnetic", "kind_of_order_is_decided_in_this_method": false}, "notes_on_the_results": {"notes": ["The remaining notes are on the crystal's structure and ground state.", "The magnetic order is undecided, since the lowest states are too close to rank with confidence.", "The ground state's band edges weren't searched for again with spin–orbit coupling, so its gap with that may be too wide."]}, "run_times": {"this_property": ["Our DFT code, r²SCAN+U+rVV10 single point with Bader charges (18 atoms, 96 k-points, spin-polarised): 4.3 min on 16 vCPUs (Intel Xeon)."]}}